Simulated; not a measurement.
{"formula": "Sr3Fe2O6", "space_group": "I4/mmm", "property": "band gap", "method": {"name": "HSE06, without phonons or spin–orbit coupling", "program": "dft", "known_error": "In our tests on 44 magnetic insulators of 3d metals, HSE06 missed the measured gap, mostly an edge of absorption, by 0.7 eV on average, and was usually too wide."}, "notes": ["Whether the gap is direct is judged in the zone of the magnetic cell, which is twice as large as the crystal's primitive cell and folds its bands.", "Excitations within a partly filled d shell can absorb light far below this gap.", "The remaining notes are on the crystal's structure and ground state.", "r²SCAN+U can choose the wrong magnetic order, or give one to a crystal that really has none."], "caution": "The crystal's structure or ground state is in some doubt; see the notes after the results.", "values": {"band_gap_eV": 3.29, "gap_type": "indirect", "least_direct_gap_eV": 3.56, "sizes_of_the_largest_moments_within_atomic_spheres_μB": {"Fe": 3.78, "O": 0.2}}, "structure": {"cell": {"a": 3.899, "c": 20.02}, "sites": [["Sr", "2a", 0, 0, 0], ["Sr", "4e", 0, 0, 0.1805], ["Fe", "4e", 0, 0, 0.3977], ["O", "4e", 0, 0, 0.3033], ["O", "8g", 0, 0.5, 0.0843]], "relaxed_in": "r²SCAN+U (U = 2.5 eV on Fe)", "starting_structure": "a calculated one from the Materials Project"}, "ground_state": {"method": "r²SCAN+U", "program": "dft", "energy_above_hull_meV_per_atom": 0, "band_gap_eV": 2.31, "magnetic_order": "antiferromagnetic"}, "notes_on_the_results": {"notes": ["The remaining notes are on the crystal's structure and ground state.", "Learned potentials relaxed some other structures of this formula and put them higher, and DFT didn't calculate them, so one may still be lower."]}, "run_times": {"this_property": ["HSE06 single point with band energies (22 atoms, 20 k-points, bands at 6 k-points, spin-polarised): 5.2 min on 16 vCPUs (AMD EPYC)."]}}